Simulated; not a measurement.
{"formula": "Eu2BiInO7", "space_group": "Imma", "property": "relaxed structure and formation energy", "method": {"name": "r²SCAN", "program": "dft", "known_error": "On oxides and halides in our tests, it missed measured formation enthalpies by 0.07 eV per atom and volumes by 1% on average. Its competing phases and elements may have used any of our builds. Put on one zero, their energies agreed within 0.13 meV per atom in nine of ten, but about one magnetic run in fifty ended in another state."}, "notes": ["A learned potential took the relaxation's first steps, and DFT finished it. No distortion of lower symmetry was looked for, except any that an order of spins or orbitals brings, so the crystal may be unstable against one.", "The values with spin–orbit coupling rest on a further run, with no atom moved and the spins started along c. All the others leave it out. In our tests on four compounds of Pb, formation energies lay 0.12 eV per atom below measured enthalpies on average without the coupling, and 0.03 below with it.", "The hull is built from a list of measured and predicted phases of these elements, in the same method. Most of those were relaxed by a learned potential and then loosely by DFT, which in a few left the potential's cell as it was.", "Without spin–orbit coupling, which lowers free atoms of Tl, Pb, Bi and Po, the cohesive energy is too high.", "A label such as Eu1 counts that element's sites, in the structure's order.", "Our list of phases has no other structure of this formula, so none was compared.", "r²SCAN puts Eu's filled 4f levels too high, which narrows the gap of a compound of divalent Eu or closes it, and its volume can be 5% too small. It also binds trivalent Eu too weakly, by about 0.6 eV for each Eu atom beyond its usual error, in our test against measurement.", "Beside the open 4f shell of trivalent Ce, Eu or Yb, the gap in r²SCAN usually opens at the 4f levels, and was 4 to 8 times too narrow in our tests on five oxides.", "r²SCAN can choose the wrong magnetic order, or give one to a crystal that really has none."], "caution": "Some of these results are doubtful; see the notes after them.", "values": {"formation_energy_eV_per_atom": -2.221, "energy_above_hull_meV_per_atom": 0, "cohesive_energy_eV_per_atom": 4.85, "band_gap_eV": 0.27, "gap_is_direct": true, "least_direct_gap_eV": 0.27, "density_g_per_cm3": 8.04, "volume_Å3_per_atom": 13.9, "magnetic_order": "ferromagnetic", "kind_of_order_is_decided_in_this_method": true, "net_moment_μB_per_formula_unit": 12.0, "formation_energy_with_spin_orbit_eV_per_atom": -2.19, "band_gap_with_spin_orbit_eV": 0.27, "dimensions_of_bonding": 3, "is_polar": false, "nearest_neighbours_Å": {"Bi–O": 2.08, "In–O": 2.15, "Eu–O": 2.27}, "neighbours": {"Eu1 and Eu2": "8 O at 2.27 to 2.58 Å", "Bi": "6 O (4 at 2.08 and 2 at 2.12 Å) [BiO₆ octahedron, angles 80 to 100°]", "In": "6 O (2 at 2.15 and 4 at 2.17 Å) [InO₆ octahedron, angles 77 to 103°]", "O1": "4 Eu (2 at 2.27 and 2 at 2.36 Å)", "O2": "2 Bi at 2.12 Å (130° apart) and 2 Eu at 2.58 Å", "O3": "2 In at 2.15 Å (121° apart) and 2 Eu at 2.50 Å", "O4": "1 Bi at 2.08 Å, 1 In at 2.17 Å (Bi–O–In 126°) and 2 Eu at 2.53 and 2.56 Å"}, "shortest_distances_of_other_pairs_Å": {"Eu–Eu": 3.73, "Eu–Bi": 3.73, "In–In": 3.73, "Eu–In": 3.78, "Bi–In": 3.78, "Bi–Bi": 3.84}, "lowest_mixture_of_other_formulas": [{"formula": "Eu3BiO7", "space_group": "P-1", "share_of_atoms": 0.5, "formation_energy_eV_per_atom": -2.528, "structure_is_by_analogy": true}, {"formula": "EuBiO4", "space_group": "P2_1/c", "share_of_atoms": 0.273, "formation_energy_eV_per_atom": -1.917, "structure_is_by_analogy": true}, {"formula": "In2O3", "space_group": "Ia-3", "share_of_atoms": 0.227, "formation_energy_eV_per_atom": -1.851, "structure_is_from": "the Materials Project"}], "energy_above_that_mixture_meV_per_atom": -14}, "structure": {"cell": {"a": 7.465, "b": 7.682, "c": 10.662}, "sites": [["Eu", "4a", 0, 0, 0], ["Eu", "4c", 0.25, 0.25, 0.25], ["Bi", "4b", 0, 0, 0.5], ["In", "4d", 0.25, 0.25, 0.75], ["O", "4e", 0, 0.25, 0.1282], ["O", "4e", 0, 0.25, 0.4166], ["O", "4e", 0, 0.25, 0.85], ["O", "16j", 0.21, 0.029, 0.6262]], "relaxed_in": "r²SCAN", "before_relaxation": {"source": "a guess, made by putting other elements into another crystal's structure, and relaxing or resizing it with learned potentials", "space_group": "Imma", "cell": {"a": 7.479, "b": 7.689, "c": 10.69}, "sites": [["Eu", "4a", 0, 0, 0], ["Eu", "4c", 0.25, 0.25, 0.25], ["Bi", "4b", 0, 0, 0.5], ["In", "4d", 0.25, 0.25, 0.75], ["O", "4e", 0, 0.25, 0.128], ["O", "4e", 0, 0.25, 0.415], ["O", "4e", 0, 0.25, 0.851], ["O", "16j", 0.2111, 0.0286, 0.6268]]}}, "notes_on_the_results": {"notes": ["Through its 8 O, Eu1 shares edges with 6 Eu, 2 Bi and 4 In. Through its 8 O, Eu2 shares edges with 6 Eu, 4 Bi and 2 In. Through its 6 O, Bi shares edges with 6 Eu, and corners with 2 Bi (Bi–O–Bi 130°) and 4 In. Through its 6 O, In shares edges with 6 Eu, and corners with 4 Bi and 2 In (In–O–In 121°).", "The formation energy is relative to distorted bcc Eu (antiferromagnetic in r²SCAN), rhombohedral Bi, tetragonal In and O₂ molecules.", "The relaxed crystal is itself among the listed phases, one built by analogy with a form of Gd₂InSbO₇.", "Its Eu has a moment of about 6 μB, which marks it as trivalent, or nearly so. The real trivalent ion has no moment in its ground state, since its orbital moment, which is left out here, cancels its spin. r²SCAN also puts its one empty majority-spin 4f level at or just above the Fermi level, which closes any real gap or makes it far too narrow.", "The band gap is direct, at Γ. Both edges of the gap belong to the majority spin.", "Spin–orbit coupling changes the gap by at most a third, and on average narrows the direct gaps by under a third of the least one, so the bands are taken not to be inverted by it."]}, "run_times": {"relaxation_and_ground_state": ["The learned potential PET-OMat, first guess at the structure, which DFT may not use (22 atoms): 7 s on 4 vCPUs (Intel Xeon).", "r²SCAN single point, 4 runs (22 atoms, spin-polarised): from 32 s (48 k-points, light settings) to 42 s (4×4×4 k-mesh, light settings) on 4 vCPUs (Intel Xeon), summing to 2.4 min.", "r²SCAN single point, 12 runs (spin-polarised): from 13 s (22 atoms, 48 k-points, light settings) to 67 s (44 atoms, 64 k-points) on 16 vCPUs (Intel Xeon), summing to 5.7 min.", "r²SCAN relaxation (22 atoms, 4×4×4 k-mesh, spin-polarised, 6 steps): 31 s on 16 vCPUs (Intel Xeon).", "r²SCAN single point with band energies, 3 runs (22 atoms, spin-polarised): from 10 s (128 k-points, bands at 4 k-points) to 20 s (128 k-points, bands at 92 k-points) on 16 vCPUs, summing to 46 s.", "r²SCAN+SOC single point with band energies, 2 runs (22 atoms, 48 k-points): 34 s (with a search for the band edges over many further k-points) and 56 s (bands at 12 k-points) on 16 vCPUs.", "Together these used 2.4 vCPU-hours."]}}